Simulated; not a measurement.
{"formula": "MgCo6SbAs3", "space_group": "P-6m2", "property": "relaxed structure and formation energy", "method": {"name": "r²SCAN", "program": "dft", "known_error": "On magnetic metals in our tests, it missed measured formation enthalpies by 0.08 eV per atom and volumes by 2% on average. Its competing phases and elements may have used any of our builds. Put on one zero, their energies agreed within 0.13 meV per atom in nine of ten, but about one magnetic run in fifty ended in another state."}, "notes": ["A learned potential took the relaxation's first steps, and DFT finished it. No distortion of lower symmetry was looked for, except any that an order of spins or orbitals brings, so the crystal may be unstable against one.", "The values with spin–orbit coupling rest on a further run, with no atom moved and the spins started along c. All the others leave it out.", "The hull is built from a list of measured and predicted phases of these elements, in the same method. Most of those were relaxed by a learned potential and then loosely by DFT, which in a few left the potential's cell as it was.", "In our tests the cohesive energies of 22 transition metals missed by 0.4 eV per atom on average, and a compound carries its elements' errors in proportion.", "The states at the Fermi level are averaged over about 0.1 eV.", "A label such as Co1 counts that element's sites, in the structure's order.", "Our list of phases has no other structure of this formula, so none was compared.", "r²SCAN puts the magnetic metals Cr, Fe and Co too low in energy beside many of their compounds, so one that has been made can seem unstable, most of all where that element is among its competing phases. In our tests, the formation energies of CoSb, Co₂P, Zr₂Co, HfCo₂, FeGe, FeSi and Cr₃Si lay about 0.1 to 0.2 eV per atom above measured ones, but those of Pt's alloys with Cr or Fe (CrPt₃, FePt, FePt₃ and Fe₃Pt) lay about as far below.", "r²SCAN can give a metal moments that are too large, or that the real one lacks, and can choose the wrong order."], "caution": "Some of these results are doubtful; see the notes after them.", "values": {"formation_energy_eV_per_atom": -0.065, "energy_above_hull_meV_per_atom": 163, "cohesive_energy_eV_per_atom": 3.81, "band_gap_eV": 0.0, "states_at_fermi_level_per_eV_per_atom": 0.39, "unenhanced_sommerfeld_coefficient_mJ_per_K2_per_mol_of_atoms": 0.92, "density_g_per_cm3": 7.95, "volume_Å3_per_atom": 13.76, "magnetic_order": "antiferromagnetic", "kind_of_order_is_decided_in_this_method": false, "net_moment_μB_per_formula_unit": 0.0, "formation_energy_with_spin_orbit_eV_per_atom": -0.065, "band_gap_with_spin_orbit_eV": 0.0, "states_at_fermi_level_with_spin_orbit_per_eV_per_atom": 0.39, "dimensions_of_bonding": 3, "is_polar": false, "nearest_neighbours_Å": {"Co–As": 2.27, "Co–Sb": 2.47, "Mg–As": 2.84}, "neighbours": {"Mg": "6 As at 2.84 Å and 6 Co at 2.94 Å [MgAs₆ trigonal prism]", "Co1": "4 As at 2.46 Å, 1 Sb at 2.53 Å and 6 Co (2 at 2.59 and 4 at 2.87 Å)", "Co2": "2 As at 2.27 Å, 2 Sb at 2.47 Å, 6 Co (4 at 2.87 and 2 at 2.94 Å) and 2 Mg at 2.94 Å", "Sb": "9 Co (6 at 2.47 and 3 at 2.53 Å) [tricapped trigonal prism]", "As": "6 Co (2 at 2.27 and 4 at 2.46 Å) and 2 Mg at 2.84 Å"}, "shortest_distances_of_other_pairs_Å": {"Mg–Mg": 3.59, "Sb–Sb": 3.59}, "lowest_mixture_of_other_formulas": [{"formula": "Co", "share_of_atoms": 0.394}, {"formula": "CoSbAs", "space_group": "P2_1/c", "share_of_atoms": 0.273, "formation_energy_eV_per_atom": -0.212, "structure_is_by_analogy": true}, {"formula": "CoAs2", "space_group": "P2_1/c", "share_of_atoms": 0.182, "formation_energy_eV_per_atom": -0.277, "structure_is_from": "the Materials Project"}, {"formula": "Mg3As2", "space_group": "Ia-3", "share_of_atoms": 0.151, "formation_energy_eV_per_atom": -0.794, "structure_is_from": "the Materials Project"}], "energy_above_that_mixture_meV_per_atom": 163}, "structure": {"cell": {"a": 6.98, "c": 3.589}, "sites": [["Mg", "1a", 0, 0, 0], ["Co", "3j", 0.5429, 0.4571, 0], ["Co", "3k", 0.1932, 0.8068, 0.5], ["Sb", "1c", "1/3", "2/3", 0], ["As", "3k", 0.8183, 0.1817, 0.5]], "relaxed_in": "r²SCAN", "before_relaxation": {"source": "a calculated one from the Open Quantum Materials Database", "space_group": "P-6m2", "cell": {"a": 7.014, "c": 3.529}, "sites": [["Mg", "1a", 0, 0, 0], ["Co", "3j", 0.542, 0.458, 0], ["Co", "3k", 0.1898, 0.8102, 0.5], ["Sb", "1c", "1/3", "2/3", 0], ["As", "3k", 0.813, 0.187, 0.5]]}}, "notes_on_the_results": {"notes": ["Through its 6 As, Mg shares faces with 2 Mg, edges with 12 Co, and corners with 12 Co. Through its 4 As, Co1 shares edges with 2 Mg and 4 Co, and corners with 4 Mg and 12 Co (Co–As–Co 74 to 132°). Through its 2 As, Co2 shares edges with 2 Mg, and corners with 10 Co (Co–As–Co 74 to 132°). That count leaves out Sb.", "The formation energy is relative to hcp Mg, ferromagnetic fcc Co (lower in r²SCAN than its usual form), rhombohedral Sb and black As (not its usual form).", "The magnetic order is undecided, since the lowest states are too close to rank with confidence.", "In its magnetic order, a distortion shifts atoms by up to 0.02 Å, which is averaged out in the structure that is given."]}, "run_times": {"relaxation_and_ground_state": ["The learned potential PET-OMat, first guess at the structure, which DFT may not use (11 atoms): 7 s on 4 vCPUs (Intel Xeon).", "r²SCAN single point, 6 runs (11 atoms): from 26 s (112 k-points, spin-polarised) to 99 s (672 k-points, spin-polarised) on 4 vCPUs (Intel Xeon), summing to 5.4 min.", "r²SCAN single point, 16 runs (spin-polarised): from 18 s (11 atoms, 396 k-points, light settings) to 2.8 min (22 atoms, 216 k-points, light settings) on 16 vCPUs, summing to 9.4 min.", "r²SCAN relaxation, 3 runs (spin-polarised): from 25 s (11 atoms, 297 k-points, 8 steps) to 49 s (22 atoms, 128 k-points, 6 steps) on 16 vCPUs (AMD EPYC), summing to 1.8 min.", "r²SCAN single point (11 atoms, 396 k-points, spin-polarised, light settings): 2.7 min on 4 vCPUs (Intel Xeon).", "r²SCAN single point (11 atoms, 396 k-points, spin-polarised, light settings): 2.7 min on 16 vCPUs (AMD EPYC).", "r²SCAN single point with band energies (22 atoms, 336 k-points, bands at 150 k-points, spin-polarised): 2.2 min on 16 vCPUs (AMD EPYC).", "r²SCAN single point with density of states (22 atoms, 64 k-points, 512-point k-mesh for the density of states, spin-polarised): 41 s on 16 vCPUs (AMD EPYC).", "r²SCAN+SOC single point with density of states (22 atoms, 64 k-points, 512-point k-mesh for the density of states): 99 s on 16 vCPUs (AMD EPYC).", "Together these used 5.5 vCPU-hours."]}}